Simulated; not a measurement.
{"property": "capture of carriers at a defect's level", "host": "bixbyite In₂O₃", "formula": "In2O3", "space_group": "Ia-3", "defect": "N on a site of O next to an interstitial H", "symbol": "N_O–H_i", "level": "(+3/+2)", "method": "Every value is calculated by DFT, and not measured, in our plane-wave PAW DFT code. Each is under its method's name: the screened hybrid HSE06; DD-r²SCAN, which is r²SCAN with a share of 1/ε∞ = 0.232 of unscreened exact exchange; the middle-range hybrid HISS; or plain r²SCAN, whose gap is too narrow. The cell has 160 sites, on r²SCAN's lattice, with one mean-value k-point and smooth cutoffs centred on 510 eV (HSE06 and HISS) and 540 eV (DD-r²SCAN and r²SCAN). Each charge's start came from a search of many sites, shapes and spins in r²SCAN and HSE06, on an earlier build. HSE06 relaxed those starts. To find two states that a downhill path joins, one charge's structure is then given the other charge and relaxed. Each method relaxed both states at those spins, and followed each along the line through the minima, with closed shells kept unpolarised. Lower electronic states were searched for at both minima's structures, and not at the other points. The points take a looser SCF tolerance than the default, which moved a test's energy by under 0.2 meV. Where the carrier leaves its orbital on the defect, the difference of the two curves is extended as a straight line. Levels have Kumagai and Oba's correction (Phys. Rev. B 89, 195205), and count from that method's own band edges. The ions beyond the cell are added, as a second vibration that a point charge displaces, to the relaxation energies, Huang–Rhys factors, light, barriers and cross-sections. Cross-sections follow Alkauskas, Yan and Van de Walle (Phys. Rev. B 90, 075202), on each method's anharmonic curves. All take HSE06's electron–phonon coupling with the bands within 26 meV of the edge, uncorrected for the cell's charge, and a point charge's Sommerfeld factor at HSE06's harmonic mean mass. That analysis is by our own code. There is no spin–orbit coupling, dispersion term, vibrational entropy or narrowing of the gap by vibrations.", "lab_check": {"result": "This kind missed most of the marks that were set before it was compared with measurements. Only its levels passed. The figures are HSE06's, mostly for Si, Ge and GaN, and no gate oxide or silicon nitride was checked.", "levels": "Passed in HSE06 and DD-r²SCAN, and missed in the other two. 55 of 57 were found, and missed by 0.13 eV on average (10% of the gap), and by up to 0.67. DD-r²SCAN's missed by 0.13, HISS's by 0.18 and r²SCAN's by 0.28. Differences within a host missed by 0.14 eV, which is 90% of their mean size, though those over 0.2 eV had the right sign in 93% of pairs. The only three in oxides (Ga₂O₃ and ZnO) were all about 0.4 eV too shallow (34 to 71% of their depth). HSE06's gaps of GaN and AlN are 8% too narrow, and the other hybrids' 5 to 16% too wide. Oxides' gaps may be further off.", "relaxation_energies": "Missed. 20 were too large by 0.17 eV on average (53% of the measured mean), as an offset and not a factor, and the other hybrids' were larger still. In GaN about 0.07 eV of that comes from how the measured ones are defined. Changes within a host were good to 28%, and those over 0.1 eV had the right sign in 96% of pairs. Ten phonon energies were 37% too low, largely as they leave out the ions beyond the cell.", "light": "Missed. All 16 energies were too low, by 0.45 eV on average (17%; DD-r²SCAN's missed by 12% and HISS's by 11%) and by up to 1.3 in ZnO, though changes over 0.2 eV within a host all had the right sign. Ten widths in GaN were within 11% on average, but their order was unreliable.", "cross_sections": "Missed badly. 30 of 44 got a value. The 16 that release under three times their relaxation energy were off by a median factor of 10, and by up to 10⁵. The other 14 were off by a median factor of about 6,000, and by up to 10¹⁰ or more, nearly all too low, as were all 7 at attractive centres.", "barriers": "Missed. The cross-sections' own had a value for only 11, which missed by 0.02 eV on average, or as much as their size. Of the 16 classical barriers on the curves, 8 were under 0.1 eV, and the rest were 0.12 to 2.3 eV. So a high barrier or a small cross-section here doesn't show that the real capture is slow."}, "known_error": "A random sample, of 69 levels of 25 defects, was repeated in HSE06 in a cell about twice as large, at one k-point. In gaps over 2 eV the levels moved by 0.3% of the gap on average, the relaxation energies by 1.5% of their mean and the barriers by 5% of theirs. In narrower gaps those were 1.3%, 7% and 27%, the last mostly in a few cases. Cross-sections typically moved under twofold, but at worst by over 10⁵ (in Ge). By the later, fuller set of those repeats, about one in nine distances between the minima, and one in seven Huang–Rhys factors, moved by 10% or more. Searching 26 crossings in all coordinates changed their barriers by about 20% of their mean, and lowered 5 by over 0.1 eV. In a small cell, VASP's HSE06 repeated 172 sums of the two relaxation energies to 0.3% of their mean in the wider gaps, and to 0.5% in the narrower. In one more it ended in another electronic state, and was 55% higher. A barrier that rests on an extended curve is rough. Searching 61 defects again, with three times the random moves, found a lower state at 7 of their 183 stable charges (4%).", "definitions": "Q is the mass-weighted distance along the straight line from the higher charge's minimum (x = 0) to the lower's (x = 1). A charge's relaxation energy is its energy at the other's structure above its own minimum. Its phonon energy is from the cell's curvature along Q about that minimum, and its Huang–Rhys factor counts the phonons in its relaxation. A barrier on the curves is the least classical energy at which the two states meet, with the carrier at its band's edge. Tunnelling or a crossing off the line can make a real activation energy far lower, and a repulsive centre's field adds to it. Marcus's is (released − λ)²/4λ, for the mean relaxation energy λ, where the two are within twofold. A capture is inverted if it releases more than the final charge's relaxation energy. Light's energies are vertical ones, between the level and that band's edge. They're given where they lie in the gap and both charges keep the carrier on the defect, and don't show that it glows. A width is at half height, for a Gaussian. It takes one vibration along the line for all those in the cell, and so is narrower than they would give wherever soft and stiff ones both take part. A cross-section is for direct capture by many phonons alone, into one final structure, and is the coefficient over √(3kT/m), with the density-of-states mass. It leaves out capture through excited or hydrogen-like states, other vibrations, Auger capture and light, so a real one can be far larger. The carrier is taken to be in its band, though many oxides trap holes by themselves. A host's atom between the sites, with an empty site beside it, has sometimes just swung aside by about 1 Å, with its bonds whole. A small v is a vacancy.", "notes_with_values_in_HSE06_unless_they_name_another_method": ["In this host HSE06 traps a hole with no defect, about 0.12 eV from its band's edge. So a defect binds one only by as much as its level is deeper than that.", "Some of these results are doubtful; see the notes after them."], "band_gap_eV": {"HSE06": 2.6, "DD-r²SCAN": 3.52, "HISS": 3.55, "r²SCAN": 1.67}, "level_above_valence_band_eV": {"HSE06": 1.31, "DD-r²SCAN": 1.83, "HISS": 1.9, "r²SCAN": 0.49}, "distance_between_the_minima_u½Å": {"HSE06": 3.76, "DD-r²SCAN": 3.84, "HISS": 4.15, "r²SCAN": 3.1}, "longest_move_of_an_atom_Å": {"HSE06": 0.34, "DD-r²SCAN": 0.36, "HISS": 0.39, "r²SCAN": 0.24}, "part_of_each_relaxation_energy_from_ions_beyond_the_cell_eV": 0.22, "states": [{"charge": 3, "net_spin_μB": 1, "structure_in_HSE06": "One N lies between the sites, with 1 O at 1.36 Å and 2 In at 2.12 to 2.29 Å. One H lies between the sites, with 1 O at 0.98 Å. A 4-fold site of O is empty, 1.03 Å from the N and 2.72 Å from the H. Those two atoms are 3.57 Å apart. Of the host's other atoms, these have drawn apart: In–O from 2.23 to 3.05 Å.", "relaxation_energy_eV": {"HSE06": 1.24, "DD-r²SCAN": 1.34, "HISS": 1.45, "r²SCAN": 0.98}, "phonon_energy_meV": {"HSE06": 27, "DD-r²SCAN": 27, "HISS": 26, "r²SCAN": 30}, "Huang_Rhys_factor": {"HSE06": 41.0, "DD-r²SCAN": 44.0, "HISS": 51.0, "r²SCAN": 28.0}}, {"charge": 2, "net_spin_μB": 0, "structure_in_HSE06": "One N lies 0.80 Å from a 4-fold site of O, with 1 O at 1.55 Å and 3 In at 2.10 to 2.29 Å. One H lies between the sites, with 1 O at 0.98 Å. Those two atoms are 3.37 Å apart. Of the host's other atoms, these have drawn apart: In–O from 2.23 to 3.08 Å.", "relaxation_energy_eV": {"HSE06": 1.47, "DD-r²SCAN": 1.55, "HISS": 1.63, "r²SCAN": 1.22}, "phonon_energy_meV": {"HSE06": 31, "DD-r²SCAN": 31, "HISS": 31, "r²SCAN": 32}, "Huang_Rhys_factor": {"HSE06": 43.0, "DD-r²SCAN": 45.0, "HISS": 49.0, "r²SCAN": 34.0}}], "electron_capture": {"reaction": "N_O–H_i(+3) + e⁻ → N_O–H_i(+2)", "centre": "attractive", "energy_released_eV": {"HSE06": 1.3, "DD-r²SCAN": 1.69, "HISS": 1.64, "r²SCAN": 1.18}, "barrier_rests_on_an_extended_curve_in": "DD-r²SCAN", "barrier_on_the_curves_eV": {"HSE06": 0.01, "DD-r²SCAN": 0.0, "HISS": 0.0, "r²SCAN": 0.0}, "Marcus's_barrier_eV": {"HSE06": 0.0, "DD-r²SCAN": 0.01, "HISS": 0.0, "r²SCAN": 0.0}, "emitted_light_eV": {"DD-r²SCAN": 0.14}, "absorbed_light_that_frees_the_carrier_eV": {"HSE06": 2.54, "DD-r²SCAN": 3.02, "HISS": 3.1}, "doubts_on_the_cross_section": "An attractive centre often captures much faster through its hydrogen-like states.", "direct_multiphonon_cross_section_at_300_K_cm²": {"HSE06": 7.3e-15, "DD-r²SCAN": 9e-15, "HISS": 1.1e-14, "r²SCAN": 7.2e-15}, "its_range_among_the_hybrids_in_decades": 0.2, "in_HSE06": {"coupling_eV_per_u½Å": 0.0052, "coupling_taken_at": "N_O–H_i(+2)", "Sommerfeld_factor_at_300_K": 22.0, "coefficient_at_300_K_cm³_per_s": 1.8e-07, "cross_section_cm²": {"150 K": 1.7e-14, "450 K": 4.3e-15}, "its_activation_energy_near_300_K_eV": -0.03}}, "hole_capture": {"reaction": "N_O–H_i(+2) + h⁺ → N_O–H_i(+3)", "centre": "repulsive", "energy_released_eV": {"HSE06": 1.31, "DD-r²SCAN": 1.83, "HISS": 1.9, "r²SCAN": 0.49}, "barrier_rests_on_an_extended_curve_in": "HISS", "barrier_on_the_curves_eV": {"HSE06": 0.0, "DD-r²SCAN": 0.09, "HISS": 0.04, "r²SCAN": 0.09}, "Marcus's_barrier_eV": {"HSE06": 0.0, "DD-r²SCAN": 0.03, "HISS": 0.02, "r²SCAN": 0.08}, "emitted_light_eV": {"HSE06": 0.07, "DD-r²SCAN": 0.5, "HISS": 0.45}, "absorbed_light_that_frees_the_carrier_eV": {"DD-r²SCAN": 3.38, "HISS": 3.54}, "doubts_on_the_cross_section": "The coupling along the line is very weak, as it is where symmetry forbids it, so other vibrations, or a band just past the edge, may carry the capture. A point charge overstates the repulsion of so heavy or weakly screened a carrier.", "direct_multiphonon_cross_section_at_300_K_cm²": {"HSE06": "under 1e-24", "DD-r²SCAN": "under 1e-24", "HISS": "under 1e-24", "r²SCAN": "under 1e-24"}, "in_HSE06": {"coupling_eV_per_u½Å": 0.0038, "coupling_taken_at": "N_O–H_i(+3)", "Sommerfeld_factor_at_300_K": 2.3e-10}}, "agreement_between_methods": {"the_level_lies": {"in the gap's upper half": "HSE06, DD-r²SCAN and HISS", "in the gap's lower half": "r²SCAN"}, "the_lower_barrier_on_the_curves_is": {"neither, within 0.05 eV or both too high": "HSE06 and HISS", "the electron's": "DD-r²SCAN and r²SCAN"}, "the_electron's_capture_is": {"not inverted": "HSE06 and r²SCAN", "inverted": "DD-r²SCAN and HISS"}, "the_hole's_capture_is": {"inverted": "HSE06, DD-r²SCAN and HISS", "not inverted": "r²SCAN"}, "range_of_λ_among_the_hybrids_as_percent_of_its_mean": 13}, "atoms_in_HSE06": {"orbital_that_takes_the_carrier": "By Löwdin's projections at x = 0.5 and one k-point, which can make like atoms differ, it has 53% on N1 (mostly p) and 22% on O2 (mostly p), and 1% on the half of the atoms that is furthest from the defect.", "bonds_and_near_distances_that_change_most_Å_from_+3_to_+2": ["In5–N1 2.819 → 2.290", "In6–O2 2.455 → 2.265", "N1–O2 1.361 → 1.551", "In1–O2 2.423 → 2.289", "In5–O7 2.137 → 2.247", "In7–O6 2.197 → 2.131"], "columns": "atom | place at x = 0, in Å from the defect's middle | move to x = 1, in Å | moments at x = 0 and 1, in μB | Bader charges likewise", "nearest_atoms": ["N1 | 0.26 -0.97 -1.11 | -0.07 0.33 0.02 | 0.58 0.00 | -0.54 -0.93", "H1 | -0.69 1.13 1.61 | 0.00 0.02 0.01 | 0.00 0.00 | 0.61 0.61", "O1 | -0.04 0.42 1.84 | 0.00 0.03 0.03 | 0.00 0.00 | -1.32 -1.32", "O2 | 0.08 -1.82 -2.16 | -0.02 0.15 -0.09 | 0.26 0.00 | -0.81 -0.95", "O3 | -1.78 2.40 2.22 | -0.01 0.01 0.01 | 0.00 0.00 | -1.32 -1.32", "In1 | 2.32 -1.08 -1.61 | -0.14 -0.02 0.02 | 0.03 0.00 | 1.91 1.92", "In2 | -0.97 -1.31 0.79 | 0.04 0.02 -0.05 | 0.01 0.00 | 1.95 1.93", "In3 | -0.95 1.46 3.93 | 0.00 0.00 0.00 | 0.00 0.00 | 1.96 1.96", "In4 | 1.79 1.19 0.93 | 0.01 -0.01 -0.02 | 0.00 0.00 | 1.95 1.94", "In5 | -1.05 1.50 -1.39 | 0.12 -0.17 0.01 | 0.03 0.00 | 1.94 1.93", "O4 | 0.48 2.42 -0.14 | 0.03 0.04 0.03 | 0.01 0.00 | -1.30 -1.30", "O5 | -2.26 0.21 -0.11 | -0.09 -0.03 0.03 | 0.01 0.00 | -1.30 -1.31", "O6 | -1.95 0.30 -2.86 | -0.09 0.03 -0.02 | 0.01 0.00 | -1.30 -1.31", "O7 | -2.28 3.00 -0.48 | 0.04 -0.06 -0.02 | 0.00 0.00 | -1.30 -1.30", "In6 | -1.03 -1.10 -4.23 | 0.03 0.03 0.07 | 0.01 0.00 | 1.98 1.98", "In7 | -3.50 1.10 -4.19 | -0.01 0.00 -0.01 | 0.00 0.00 | 1.98 1.98"]}, "curves_in_HSE06": {"columns": "x | Q in u½Å | the cell's energy in eV above its own minimum, of N_O–H_i(+3) | of N_O–H_i(+2). Brackets mark a point that the curve leaves out, as one charge's electrons are changing their state there or before it, and a dash one that wasn't obtained.", "points": ["-1.32 | -4.95 | 2.522 | –", "-1.00 | -3.75 | 1.423 | –", "-0.68 | -2.55 | 0.622 | (2.588)", "-0.35 | -1.32 | 0.157 | (1.969)", "0.00 | 0.00 | 0.000 | 1.243", "0.25 | 0.94 | 0.072 | 0.738", "0.50 | 1.88 | 0.279 | 0.347", "0.75 | 2.82 | 0.603 | 0.093", "1.00 | 3.76 | 1.017 | 0.000", "1.31 | 4.94 | 1.693 | 0.181", "1.56 | 5.85 | (2.428) | 0.647", "1.78 | 6.70 | – | 1.457", "1.99 | 7.47 | – | 2.669"]}, "host_crystal": {"primitive_cell_Å": ["5.0785 5.0785 5.0785", "5.0785 -5.0785 -5.0785", "-5.0785 5.0785 -5.0785"], "supercell_matrix": [[-1, 1, 0], [-1, -1, -2], [-1, -2, -1]], "nearest_image_Å": 14.4, "means_over_directions_in_r²SCAN": {"optical_permittivity": 4.31, "static_permittivity": 10.5, "mean_longitudinal_optical_phonon_meV": 70}, "masses_of_one_band_and_valley_in_HSE06": {"electron": {"density_of_states": 0.22, "harmonic_mean": 0.22}, "hole": {"density_of_states": 5.0, "harmonic_mean": 4.4}}}, "notes_on_the_results": {"notes_with_values_in_HSE06_unless_they_name_another_method": ["In N_O–H_i(+3), N has left its site.", "This N_O–H_i(+2) lies 0.15 eV above the lowest that was found at that charge, and so is metastable. The level between the two charges' lowest states is at 1.15 eV from the valence band's edge.", "N_O–H_i(+2) is never the lowest charge (a negative U), by at least 0.05 eV: +3 and 0 are equal at 1.11 eV from the valence band's edge.", "At the other charge's structure N_O–H_i(+2) has a lower electronic state than the one whose values are given: by 0.05 eV in HSE06 (net spin 0 μB).", "In the search for starts this pair at +3 lay above its separated parts at every Fermi level, so there it isn't bound, and would last only while they can't move.", "In HISS the carrier changes its orbital on the defect between the minima. The curves keep to one orbital, so barriers beyond that change are less sure."]}, "run_times": ["HSE06 relaxation and search for lower electronic states in our DFT code, 4 runs (161 atoms): 25 to 54 s each on one H100.", "HSE06 in our DFT code: both charges' relaxations, the points of both curves, and the searches for lower electronic states (161 atoms): 266 s on one H100.", "HSE06 relaxation of the perfect supercell, and band edges in the primitive cell, in our DFT code (160 atoms): 18 s on one H200.", "HSE06 electron–phonon couplings with the band edges in our DFT code (161 atoms): 251 s on one H100.", "DD-r²SCAN in our DFT code: both charges' relaxations, the points of both curves, and the searches for lower electronic states (161 atoms): 339 s on one H100.", "DD-r²SCAN relaxation of the perfect supercell, and band edges in the primitive cell, in our DFT code (160 atoms): 17 s on one H100.", "HISS in our DFT code: both charges' relaxations, the points of both curves, and the searches for lower electronic states (161 atoms): 340 s on one H100.", "HISS relaxation of the perfect supercell, and band edges in the primitive cell, in our DFT code (160 atoms): 38 s on one H200.", "r²SCAN in our DFT code: both charges' relaxations, the points of both curves, and the searches for lower electronic states (161 atoms): 1,168 s on 32 vCPUs (AMD EPYC 9755).", "r²SCAN relaxation of the perfect supercell, and band edges in the primitive cell, in our DFT code (160 atoms): 28 s on 32 vCPUs (AMD EPYC)."]}